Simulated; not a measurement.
{"formula": "C10H6N2O4", "space_group": "P-1", "property": "spin–orbit splittings at the band edges", "method": {"name": "r²SCAN with spin–orbit coupling", "program": "dft", "known_error": "In our tests on 11 semiconductors with no atom heavier than tellurium, r²SCAN's split-off energies were typically 5% under the measured ones (in Carrier and Wei, arXiv:cond-mat/0403409), while its gaps are usually too narrow, and its spin splittings have had only one test against measurement (Sakano et al., arXiv:1205.3005)."}, "notes": ["The bands, and so the gap, were made self-consistent with spin–orbit coupling, with no atom moved.", "The crystal has an inversion, which with time reversal keeps every level twofold, so no band's spins are split.", "Coordinates of k are in the reciprocal axes of the conventional cell.", "The remaining notes are on the crystal's structure and ground state.", "In a crystal of molecules, the gap in r²SCAN+rVV10 was typically 35 to 45% narrower than by G₀W₀ in our tests."], "caution": "The crystal's structure or ground state is in some doubt; see the notes after the results.", "structure": {"cell": {"a": 7.494, "b": 7.036, "c": 9.085, "alpha": 111.64, "beta": 104.01, "gamma": 91.12}, "sites": [["C", "2i", 0.0243, 0.192, 0.2433], ["C", "2i", 0.0602, 0.3358, 0.177], ["C", "2i", 0.0997, 0.2274, 0.4065], ["C", "2i", 0.1722, 0.5161, 0.2766], ["C", "2i", 0.2165, 0.4107, 0.5133], ["C", "2i", 0.2526, 0.5579, 0.4452], ["C", "2i", 0.3006, 0.468, 0.6851], ["C", "2i", 0.3696, 0.7424, 0.5438], ["C", "2i", 0.417, 0.6471, 0.7798], ["C", "2i", 0.4511, 0.7816, 0.7063], ["H", "2i", 0.0009, 0.6967, 0.952], ["H", "2i", 0.0692, 0.1127, 0.4519], ["H", "2i", 0.0653, 0.95, 0.8345], ["H", "2i", 0.2041, 0.6288, 0.2285], ["H", "2i", 0.3965, 0.8512, 0.4907], ["H", "2i", 0.4818, 0.6819, 0.908], ["O", "2i", 0.2071, 0.159, 0.6979], ["O", "2i", 0.293, 0.4278, 0.9242], ["O", "2i", 0.3349, 0.0112, 0.0551], ["O", "2i", 0.4021, 0.9061, 0.2556], ["N", "2i", 0.2648, 0.3424, 0.7747], ["N", "2i", 0.4203, 0.0322, 0.1943]], "relaxed_in": "r²SCAN+rVV10", "starting_structure": "a measured one from the Crystallography Open Database"}, "values": {"r²SCAN_gap_without_the_coupling_eV": 2.17, "r²SCAN_gap_with_the_coupling_eV": 2.17, "valence_top_at": "Γ", "conduction_bottom_at": "near k = (0.13, −0.37, 0.08)", "valence_spin_splitting_meV": 0, "valence_spin_splitting_coefficient_α_eV_Å": 0, "conduction_spin_splitting_meV": 0, "conduction_spin_splitting_coefficient_α_eV_Å": 0}, "ground_state": {"method": "r²SCAN+rVV10", "program": "dft", "energy_above_hull_meV_per_atom": 511, "magnetic_order": "none"}, "notes_on_the_results": {"notes": ["Without the coupling, neither edge is a threefold level that lies clear of the other bands, so no split-off energy is given.", "The remaining notes are on the crystal's structure and ground state.", "The crystal's relaxation moved far from the starting structure.", "Its volume ends 10% smaller and its cell's b ends 9% shorter than in the measured structure from which it began. The calculation leaves out thermal and zero-point expansion."]}, "run_times": {"this_property": ["r²SCAN single point, 2 runs (44 atoms): 10 s (96 k-points) and 11 s (36 k-points) on 16 vCPUs (AMD EPYC).", "r²SCAN single point with band energies, 2 runs (44 atoms, 36 k-points): 12 s (bands at 52 k-points) and 17 s (bands at 69 k-points) on 16 vCPUs (AMD EPYC).", "r²SCAN+SOC single point with band energies (44 atoms, 36 k-points, with a search for the band edges over many further k-points): 21 s on 16 vCPUs (AMD EPYC).", "Together these used 19 vCPU-minutes."]}}